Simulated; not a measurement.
{"formula": "Au2NbVS4", "space_group": "P-6m2", "property": "surface energy and work function", "of": {"face": "(0 0 0 1)", "terminations": ["S, with Nb at 1.55 Å beneath it as cut", "Au, with S at 2.31 Å and V at 3.73 Å beneath it as cut"]}, "method": {"name": "r²SCAN on a slab", "program": "dft", "known_error": "In our r²SCAN tests on four faces of Fe and Ni, work functions were 0.25 to 1.0 eV too low, and Fe's mean surface energy matched measurement; other magnets' are untested."}, "notes": ["The slab was started in the crystal's magnetic order, and no other was tried at the face.", "The surface stress is rough: in our test on one face of a metal, it went from 0.8 to 1.9 N/m with the mesh and the thickness.", "The moments are sizes, for each element's outermost atoms, however deep those lie. Each is within a sphere whose radius is about 0.4 of its atom's shortest bond, so a change in that bond at the face changes the value by that alone.", "The cut breaks 10.5 Au–S (2.32 Å) bonds per nm², for the two new faces together.", "The slab's two sides differ, so its energy and stress are their means, and any pair of numbers is in the order of the terminations.", "The slab is bare and stoichiometric. A learned potential (PET-OMat) chose its cut and starting positions, from which r²SCAN relaxed it, with its middle held. A reconstruction may have been missed, and no other thickness was tried.", "The values leave out spin–orbit coupling.", "The remaining notes are on the crystal's structure and ground state.", "r²SCAN can give a metal moments that are too large, or that the real one lacks, and can choose the wrong order."], "caution": "Some of these results are doubtful; see the notes after them.", "structure": {"cell": {"a": 3.319, "c": 15.202}, "sites": [["Au", "2g", 0, 0, 0.2549], ["Nb", "1c", "1/3", "2/3", 0], ["V", "1f", "2/3", "1/3", 0.5], ["S", "2g", 0, 0, 0.102], ["S", "2g", 0, 0, 0.4072]], "relaxed_in": "r²SCAN", "starting_structure": "a calculated one from the Open Quantum Materials Database", "slab": {"atoms": 32, "thickness_A": 15.2, "surface_cell": {"a": 3.31, "b": 11.53, "gamma": 90.0}}}, "values": {"mean_surface_energy_J_per_m2": 0.86, "work_function_eV": [5.95, 5.65], "mean_tensile_surface_stress_averaged_over_directions_N_per_m": 0.3, "outer_atoms_move_out_from_slab_middle_A": [{"S": -0.01}, {"Au": {"least": -0.21, "greatest": 0.87}}], "moment_within_spheres_of_topmost_atoms_μB": [{"V": 0.98}, {"V": 0.98}], "their_moment_within_spheres_in_the_crystal_μB": [{"V": 1.03}, {"V": 1.03}]}, "ground_state": {"method": "r²SCAN", "program": "dft", "energy_above_hull_meV_per_atom": 3, "magnetic_order": "antiferromagnetic"}, "notes_on_the_results": {"notes": ["Relaxing doubles the face's cell.", "It moves Au atoms by up to 1.4 Å, so the values are of a face that has rearranged, and may no longer end as it was cut.", "Another cut of this face gives 0.86 J/m², as the mean of its two sides.", "The remaining notes are on the crystal's structure and ground state.", "In its magnetic order, a distortion strains the crystal by up to 0.3% and shifts atoms by up to 0.03 Å, which is averaged out in the structure that is given.", "The ground state's bands, in r²SCAN, touch or overlap only slightly, and that functional can close a real gap.", "The ground state leaves out spin–orbit coupling, which would change its few states at the Fermi level."]}, "run_times": {"this_property": ["The learned potential PET-OMat, first guess at the structure, which DFT may not use (16 atoms): 8 s on 4 vCPUs (AMD EPYC).", "The learned potential PET-OMat, screening and relaxations of candidate slabs, 4 runs: from 63 s (at most 96 atoms, 1 face) to 3.6 min (at most 96 atoms, 9 faces) on 16 vCPUs, summing to 8.5 min.", "r²SCAN relaxation in a fixed cell, 6 runs (spin-polarised, cell with vacuum): from 2.2 min (32 atoms, 44 k-points, 5 steps) to 25 min (64 atoms, 18 k-points, 12 steps) on 16 vCPUs (Intel Xeon), summing to 48 min.", "r²SCAN single point, 8 runs (spin-polarised): from 1.9 min (16 atoms, 816 k-points) to 14 min (64 atoms, 36 k-points, cell with vacuum) on 16 vCPUs (Intel Xeon), summing to 43 min.", "r²SCAN single point with band energies (64 atoms, 36 k-points, bands at 17 k-points, spin-polarised, cell with vacuum): 22 min on 16 vCPUs (Intel Xeon).", "Together these used 33 vCPU-hours.", "These runs were for 5 cuts of its faces together."]}}